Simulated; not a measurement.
{"formula": "InAl7N8", "space_group": "Cm", "property": "thermal expansion", "method": {"name": "the quasi-harmonic approximation to first order (Grüneisen's relation), by finite displacements in r²SCAN", "program": "The DFT code for the forces and stresses, with our own scripts for the phonons and their sums", "known_error": "In our test of r²SCAN on 31 insulators without moments, mostly simple and all bonded in three dimensions, the mean coefficient near 300 K was typically 9% from the measured one, and nine in ten were within 20%, while the seven whose axes were compared, all uniaxial, were typically 1 × 10⁻⁶/K off along an axis and 4 at worst, which a crystal that expands more may exceed."}, "notes": ["The phonons are frozen waves at 3 special wavevectors, in supercells of up to 64 atoms, with the crystal pulled and pushed by up to 0.8%.", "The modes and the stiffness are kept as at 0 K, so above 300 K a real crystal's coefficient usually rises further than these do.", "The full quasi-harmonic approximation, which lets the crystal soften as it swells and here, as a simplification, takes each frequency as a straight line in the strain, tends to overshoot in insulators.", "The listed modes are at the volume of 0 K, and their Grüneisen parameters are for pressure from all sides. A single mode's is less sure than a group's, above all at a low frequency.", "Left out are defects, melting and other changes of phase, and any anharmonicity beyond the modes' shift with strain.", "A mean coefficient is over the directions, and at one temperature unless a range is named. The bulk moduli are Reuss's bound. Those at 0 and 300 K are the static lattice's at those temperatures' volumes, so they have only the softening that comes from swelling. The modes are grouped by frequency, and their Grüneisen parameters are weighted by heat capacity. Those, the thermal pressures and any compliances are at the volume of 0 K with zero-point motion, and the mean coefficient is the thermal pressure over three times the modulus there.", "Wavevectors q are in the reciprocal axes of the conventional cell.", "The remaining notes are on the crystal's structure and ground state.", "The gap in r²SCAN is typically 20 to 30% too narrow, by our tests."], "caution": "Some of these results are doubtful; see the notes after them.", "values": {"mean_linear_expansion_at_300_K_1e-6_per_K": 3.2, "expansion_by_axis_at_300_K_1e-6_per_K": {"a": 2.6, "b": 3.4, "c": 3.2}, "principal_expansions_at_300_K_1e-6_per_K": [2.6, 3.4, 3.7], "mean_linear_expansion_by_temperature_1e-6_per_K": {"100 K": null, "200 K": 1.8, "300 K": 3.2, "400 K": 4.2, "500 K": 4.8, "700 K": 5.4, "1000 K": 5.7, "1300 K": 5.9}, "mean_linear_expansion_from_300_to_1000_K_1e-6_per_K": 5.0, "fully_quasi_harmonic_expansion_at_300_K_1e-6_per_K": 3.3, "mean_gruneisen_parameter_at_300_K": 0.8, "mean_frequency_by_third_of_the_modes_cm-1": {"lowest": 253, "middle": 533, "highest": 704}, "gruneisen_parameter_by_third_of_the_modes": {"lowest": 0.3, "middle": 1.2, "highest": 1.3}, "part_of_mean_expansion_by_third_of_the_modes_1e-6_per_K": {"lowest": 0.5, "middle": 1.6, "highest": 1.2}, "thermal_pressure_at_300_K_MPa_per_K": 1.9, "zero_point_swelling_percent_of_volume": 0.78, "volume_at_300_K_Å3_per_atom": 11.09, "density_at_300_K_g_per_cm3": 3.89, "static_bulk_modulus_GPa": 199, "bulk_modulus_at_0_K_GPa": 194, "bulk_modulus_at_300_K_GPa": 194, "heat_capacity_at_constant_pressure_at_300_K_J_per_K_mol_atoms": 15.8, "specific_heat_at_300_K_J_per_g_K": 0.607, "calculated_wavevectors": [{"at": "q = (0, 0, 1/4)", "percent_of_zone": 25.0, "modes_as_cm-1_and_gruneisen_parameter": [[77, -0.2], [77, 0.2], [129, 0.5], [156, -0.2], [165, 0.2], [197, 0.46], [229, -0.18], [258, 0.24], [271, -0.04], [274, -0.02], [276, 0.05], [308, 0.38], [308, 0.18], [332, 0.43], [333, 0.41], [341, 0.29], [390, 0.72], [424, 0.92], [477, 0.98], [492, 1.03], [502, 1.09], [520, 1.17], [528, 1.2], [528, 1.2], [578, 1.5], [594, 1.73], [597, 1.34], [603, 1.51], [609, 1.64], [613, 1.68], [613, 1.59], [625, 1.56], [632, 1.43], [642, 1.38], [642, 1.32], [657, 1.43], [657, 1.51], [670, 1.4], [677, 1.34], [696, 1.43], [702, 1.31], [705, 1.2], [717, 1.17], [721, 1.19], [730, 1.12], [736, 1.23], [777, 1.1], [864, 1.1]]}, {"at": "q = (1/2, 1/2, −1/4)", "percent_of_zone": 50.0, "modes_as_cm-1_and_gruneisen_parameter": [[121, -0.2], [132, 0.0], [160, 0.3], [193, 0.01], [209, 0.17], [236, 0.09], [256, 0.25], [269, 0.35], [274, 0.29], [305, 0.47], [314, 0.78], [321, 0.33], [333, 0.49], [343, 0.5], [352, 0.49], [367, 0.59], [396, 0.84], [406, 0.98], [414, 0.89], [441, 1.01], [464, 1.02], [479, 1.08], [491, 1.02], [499, 1.14], [579, 1.57], [595, 1.48], [600, 1.56], [606, 1.56], [609, 1.64], [619, 1.54], [623, 1.56], [630, 1.49], [636, 1.46], [641, 1.47], [646, 1.3], [657, 1.46], [663, 1.42], [670, 1.43], [683, 1.4], [690, 1.37], [704, 1.36], [716, 1.19], [720, 1.2], [728, 1.25], [744, 1.17], [774, 1.08], [798, 1.11], [830, 1.08]]}, {"at": "q = (1, 0, −1/4)", "percent_of_zone": 25.0, "modes_as_cm-1_and_gruneisen_parameter": [[125, -0.1], [136, 0.1], [155, 0.5], [199, 0.12], [227, 0.47], [235, 0.13], [246, 0.34], [274, 0.12], [274, 0.12], [284, 0.27], [287, 0.18], [300, 0.37], [332, 0.87], [337, 0.62], [351, 0.9], [360, 0.4], [379, 0.75], [400, 0.66], [440, 0.83], [455, 0.91], [479, 1.1], [486, 1.09], [496, 1.16], [503, 1.11], [580, 1.58], [597, 1.69], [609, 1.45], [609, 1.65], [614, 1.48], [620, 1.51], [625, 1.48], [628, 1.58], [634, 1.56], [638, 1.46], [642, 1.37], [647, 1.37], [657, 1.44], [674, 1.44], [675, 1.4], [691, 1.39], [694, 1.32], [709, 1.39], [737, 1.08], [746, 1.13], [748, 1.18], [752, 1.11], [794, 1.1], [817, 1.06]]}]}, "structure": {"cell": {"a": 10.17, "b": 6.314, "c": 7.463, "beta": 132.77}, "sites": [["In", "2a", 0, 0, 0], ["Al", "2a", 0.0872, 0, 0.6678], ["Al", "2a", 0.5007, 0, 0.0077], ["Al", "2a", 0.5767, 0, 0.6676], ["Al", "4b", 0.2497, 0.2528, 0.5039], ["Al", "4b", 0.3372, 0.2498, 0.1753], ["N", "2a", 0.2086, 0, 0.0022], ["N", "2a", 0.277, 0, 0.6696], ["N", "2a", 0.6919, 0, 0.0059], ["N", "2a", 0.7505, 0, 0.6437], ["N", "4b", 0.0273, 0.2674, 0.1858], ["N", "4b", 0.4389, 0.2528, 0.5055]], "relaxed_in": "r²SCAN", "starting_structure": "an ordered model of a disordered alloy, made by putting other elements into a structure from the Materials Project or the Crystallography Open Database and relaxing it with the learned potential PET-OMat"}, "ground_state": {"method": "r²SCAN", "program": "dft", "energy_above_hull_meV_per_atom": 46, "magnetic_order": "none"}, "notes_on_the_results": {"notes": ["As a check, a set that samples the zone more coarsely (2 special wavevectors, in supercells of up to 32 atoms) gives a mean coefficient of 3.2 × 10⁻⁶/K and a mean Grüneisen parameter of 0.79. In one direction the two sets' coefficients differ by up to 0.3 × 10⁻⁶/K. Both sets were chosen by the learned potentials PET-OMAD and PET-MAD, which give 3.4 and 3.4 × 10⁻⁶/K for the mean coefficient, on structures that the potentials relaxed and DFT didn't.", "At 100 K these wavevectors give a mean coefficient of 0.3 × 10⁻⁶/K, which may be far off and isn't counted as a result, since they stand poorly for the lowest modes.", "In the coarser set of wavevectors, the Grüneisen parameters of the groups of modes differ by up to 0.03, and their mean frequencies by up to 1%.", "Modes with a negative Grüneisen parameter cancel 1% of what the rest adds to the mean coefficient. In the coarser set that share is 2%.", "In so low a symmetry the expansion's principal directions needn't be the cell's axes. That of the lowest coefficient lies at 2° to a, 90° to b and 49° to c, and that of the highest at 88° to a, 90° to b and 41° to c. At the rate that holds at 300 K, β changes by −0.03° for each 1000 K.", "In DFT the crystal has no imaginary mode at the wavevectors that were calculated for these numbers, near the volume that zero-point motion gives it. It is stable throughout the zone in the learned potentials PET-OMAD, PET-MAD and PET-OMat, on structures that the potentials relaxed and DFT didn't.", "A separate calculation of its harmonic spectrum, by frozen waves, found no imaginary mode at its own wavevectors."]}, "run_times": {"this_property": ["The learned potential PET-OMAD, relaxation, and quasi-harmonic phonons in supercells (16-atom unit cell): 91 s on 16 vCPUs (AMD EPYC).", "The learned potential PET-MAD, relaxation, and quasi-harmonic phonons in supercells (16-atom unit cell): 2.4 min on 16 vCPUs (AMD EPYC).", "The learned potential PET-OMat, relaxation, and quasi-harmonic phonons in supercells (16-atom unit cell): 89 s on 16 vCPUs (AMD EPYC).", "r²SCAN single point, 84 runs (16 atoms, 135 k-points): 12 to 27 s each on 4 vCPUs (AMD EPYC), summing to 23 min.", "r²SCAN single point, 1440 runs: from 5 s (32 atoms, 32 k-points) to 34 s (64 atoms, 16 k-points) on 16 vCPUs, summing to 5.9 h.", "Together these used 97 vCPU-hours."]}}